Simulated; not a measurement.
{"formula": "SrZn2(AsO4)2", "space_group": "P2_1/c", "property": "elastic stiffness", "method": {"name": "r²SCAN, from the stresses under strains of about 1% with the atoms relaxed, at 0 K", "program": "dft", "known_error": "In our tests of r²SCAN on semiconductors and insulators without moments, the bulk modulus was typically 6% from the measured one (167 crystals), and the shear modulus 4%, mostly too high (57)."}, "notes": ["The constants are the independent ones, in Voigt's notation, with x along a and y in the plane of a and b.", "The first three moduli are a polycrystal's, as Hill's means of Reuss's and Voigt's bounds, and they give the sound speeds and the Debye temperature. The hydrostatic bulk modulus is a single crystal's, in the limit of zero pressure. The minimum conductivity is Cahill's estimate of what vibrations alone would carry in the same solid fully disordered, at high temperature, and isn't the crystal's.", "An elastically stable crystal can still have unstable vibrations.", "The remaining notes are on the crystal's structure and ground state.", "The gap in r²SCAN is typically 20 to 30% too narrow, by our tests."], "values": {"bulk_modulus_GPa": 62.8, "shear_modulus_GPa": 20.8, "young_modulus_GPa": 56.1, "poisson_ratio": 0.35, "elastically_stable": true, "elastic_constants_GPa": {"C11": 94.3, "C12": 50.5, "C13": 55.7, "C22": 104, "C23": 45.7, "C33": 72.2, "C44": 31.2, "C55": 16.3, "C66": 27.3, "C15": -8.2, "C25": -5.0, "C35": 2.2, "C46": -6.1}, "density_g_per_cm3": 4.24, "hydrostatic_bulk_modulus_GPa": 61.8, "bulk_modulus_bounds_GPa": [61.8, 63.8], "shear_modulus_bounds_GPa": [18.6, 22.9], "universal_anisotropy_index": 1.2, "bulk_over_shear_modulus": 3.03, "young_moduli_along_x_y_z_GPa": [43.5, 69.7, 32.7], "linear_compressibilities_along_x_y_z_per_TPa": [3.55, 4.34, 8.31], "longitudinal_sound_speed_km_per_s": 4.62, "transverse_sound_speed_km_per_s": 2.21, "mean_sound_speed_km_per_s": 2.49, "debye_temperature_K": 301, "minimum_lattice_thermal_conductivity_W_per_m_K": 0.83}, "structure": {"cell": {"a": 8.597, "b": 9.753, "c": 9.278, "beta": 92.06}, "sites": [["Sr", "4e", 0.2487, 0.0834, 0.1149], ["Zn", "4e", 0.0769, 0.6851, 0.0485], ["Zn", "4e", 0.4276, 0.0735, 0.7217], ["As", "4e", 0.0595, 0.0827, 0.7512], ["As", "4e", 0.4503, 0.7033, 0.062], ["O", "4e", 0.0195, 0.0647, 0.312], ["O", "4e", 0.0607, 0.6255, 0.6151], ["O", "4e", 0.0693, 0.2002, 0.6189], ["O", "4e", 0.2382, 0.0664, 0.8324], ["O", "4e", 0.2832, 0.6322, 0.0002], ["O", "4e", 0.4164, 0.2056, 0.5677], ["O", "4e", 0.4283, 0.6331, 0.6186], ["O", "4e", 0.4746, 0.1037, 0.3025]], "relaxed_in": "r²SCAN", "starting_structure": "a measured one from the Crystallography Open Database"}, "ground_state": {"method": "r²SCAN", "program": "dft", "energy_above_hull_meV_per_atom": 0, "magnetic_order": "none"}, "run_times": {"this_property": ["r²SCAN relaxation in a fixed cell for the elastic constants, 9 runs (52 atoms, 36 k-points): from 34 s (3 steps) to 1.9 min (6 steps) on 16 vCPUs (AMD EPYC), summing to 8.9 min."]}}